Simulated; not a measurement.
{"formula": "Cu2ZnSiS4", "space_group": "Pmn2_1", "property": "each d shell's own U and V, and the gap and moments with them", "method": {"name": "linear response for U and V, starting from the crystal as relaxed in r²SCAN", "program": "dft", "settings": {"element": "Cu"}, "run_in": "PBEsol+U+V", "as_run": ["Linear response in the DFT code, in PBEsol, gives this crystal no U. Cu has a full d shell, with every orbital at least 97% filled, and a full shell barely responds to a shift of its levels, so that a U from it would mean nothing."], "in_general": "U, the repulsion within a d shell, and V, that with the ligands' p shells, come from their occupations' response to shifted levels, self-consistently in PBEsol, on the ground state's structure and magnetic order. A U belongs to its functional and orbitals, here the 2+ ions'. Gaps missed measured ones by 0.7 eV on average. A 3d oxide's valence top can be falsely O p, as in LiCoO₂. The DFT code calculates the states, their responses and each U and V. Our own scripts take means, gaps and orbitals' shares from its outputs, and the middle of any V that it gives only as a range."}, "structure": {"cell": {"a": 7.311, "b": 6.41, "c": 6.116}, "sites": [["Cu", "4b", 0.248, 0.1717, 0], ["Zn", "2a", 0, 0.3483, 0.4908], ["Si", "2a", 0, 0.6702, 0.9897], ["S", "2a", 0, 0.3553, 0.8738], ["S", "2a", 0, 0.6804, 0.3405], ["S", "4b", 0.2371, 0.8341, 0.8712]], "relaxed_in": "r²SCAN", "starting_structure": "a measured one from the Crystallography Open Database"}, "values": {"mean_U_by_linear_response_in_eV": null, "mean_V_to_the_ligands_by_linear_response_in_eV": null, "band_gap_by_PBEsol+U+V_in_eV": null, "largest_moment_of_an_atom_by_PBEsol+U+V_in_μB": null, "d_share_of_the_valence-band_top_by_PBEsol+U+V_in_%": null}, "notes_on_the_results": {"notes": ["Linear response in the DFT code, in PBEsol, gives this crystal no U. Cu has a full d shell, with every orbital at least 97% filled, and a full shell barely responds to a shift of its levels, so that a U from it would mean nothing."]}, "run_times": {"this_calculation": ["PBEsol+U+V ground state (16 atoms, 2×2×2 k-mesh): 4 s on 16 vCPUs (AMD EPYC)."]}}